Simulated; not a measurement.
{"formula": "C15H13BrN2O", "space_group": "P2_1", "property": "spin–orbit splittings at the band edges", "method": {"name": "r²SCAN with spin–orbit coupling", "program": "dft", "known_error": "In our tests on 11 semiconductors with no atom heavier than tellurium, r²SCAN's split-off energies were typically 5% under the measured ones (in Carrier and Wei, arXiv:cond-mat/0403409), while its gaps are usually too narrow, and its spin splittings have had only one test against measurement (Sakano et al., arXiv:1205.3005)."}, "notes": ["The bands, and so the gap, were made self-consistent with spin–orbit coupling, with no atom moved.", "Coordinates of k are in the reciprocal axes of the conventional cell.", "The remaining notes are on the crystal's structure and ground state.", "In a crystal of molecules, the gap in r²SCAN+rVV10 was typically 35 to 45% narrower than by G₀W₀ in our tests."], "values": {"r²SCAN_gap_without_the_coupling_eV": 3.37, "r²SCAN_gap_with_the_coupling_eV": 3.37, "valence_top_at": "near k = (0.5, 0.29, 0)", "conduction_bottom_at": "zone-boundary point k = (0.5, 0, −0.5)", "valence_spin_splitting_meV": 3, "conduction_spin_splitting_meV": 0, "conduction_spin_splitting_coefficient_α_eV_Å": "under 0.05"}, "structure": {"cell": {"a": 6.516, "b": 7.793, "c": 12.976, "beta": 97.6}, "sites": [["C", "2a", 0.0282, 0.0083, 0.3088], ["C", "2a", 0.0513, 0.4632, 0.3013], ["C", "2a", 0.0908, 0.3185, 0.8722], ["C", "2a", 0.1165, 0.8613, 0.1574], ["C", "2a", 0.1084, 0.5637, 0.3887], ["C", "2a", 0.1257, 0.3301, 0.1374], ["C", "2a", 0.1509, 0.2204, 0.9729], ["C", "2a", 0.1757, 0.9557, 0.2473], ["C", "2a", 0.1787, 0.4661, 0.72], ["C", "2a", 0.1904, 0.4329, 0.23], ["C", "2a", 0.238, 0.372, 0.8102], ["C", "2a", 0.307, 0.6315, 0.4045], ["C", "2a", 0.3222, 0.0901, 0.9613], ["C", "2a", 0.3909, 0.5, 0.249], ["C", "2a", 0.4499, 0.5998, 0.3362], ["H", "2a", -0.006, 0.2445, 0.1405], ["H", "2a", -0.0001, 0.5895, 0.4433], ["H", "2a", 0.017, 0.1439, 0.989], ["H", "2a", 0.1036, 0.9099, 0.7133], ["H", "2a", 0.0749, 0.0827, 0.3786], ["H", "2a", 0.2314, 0.8192, 0.1095], ["H", "2a", 0.2939, 0.5066, 0.6719], ["H", "2a", 0.3373, 0.9885, 0.2696], ["H", "2a", 0.3997, 0.3392, 0.8321], ["H", "2a", 0.3727, 0.5444, 0.0111], ["H", "2a", 0.3954, 0.1531, 0.6491], ["H", "2a", 0.449, 0.7444, 0.9617], ["H", "2a", 0.5008, 0.4719, 0.1954], ["O", "2a", 0.2775, 0.9527, 0.9159], ["N", "2a", 0.2188, 0.3387, 0.0569], ["N", "2a", 0.4847, 0.6318, -0.0002], ["Br", "2a", 0.3895, 0.7729, 0.5216]], "relaxed_in": "r²SCAN+rVV10", "starting_structure": "a measured one from the Crystallography Open Database"}, "ground_state": {"method": "r²SCAN+rVV10", "program": "dft", "energy_above_hull_meV_per_atom": 230, "magnetic_order": "none"}, "notes_on_the_results": {"notes": ["Without the coupling, neither edge is a threefold level that lies clear of the other bands, so no split-off energy is given.", "Spins at the valence edge: the band's two branches lie 2.7 meV apart. The edge lies 0.168 Å⁻¹ from the zone-boundary point k = (0.5, 0.5, 0), where time reversal makes them meet, and 40 meV higher than the band there. That is more than the splitting, so the edge has been moved by something else, and no linear coefficient describes it.", "Spins at the conduction edge: the band's two branches lie within 1 meV of each other. Near the zone-boundary point k = (0.5, 0, −0.5) they have no splitting that is linear in k, or one with a coefficient under 0.05 eV Å. The fit gives about 0.007, which is too small to be resolved here.", "The remaining notes are on the crystal's structure and ground state.", "Its volume ends 7% smaller than in the measured structure from which it began. The calculation leaves out thermal and zero-point expansion."]}, "run_times": {"this_property": ["r²SCAN single point, 2 runs (64 atoms): 10 s (16 k-points) and 19 s (75 k-points) on 16 vCPUs (AMD EPYC).", "r²SCAN single point with band energies, 3 runs (64 atoms, 16 k-points): from 15 s (bands at 26 k-points) to 45 s (bands at 70 k-points) on 16 vCPUs, summing to 1.7 min.", "r²SCAN+SOC single point with band energies (64 atoms, 16 k-points, with a search for the band edges over many further k-points): 2.5 min on 16 vCPUs (AMD EPYC).", "Together these used 74 vCPU-minutes."]}}